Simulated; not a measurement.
{"formula": "K3ErSi3O8(OH)2", "space_group": "Pnma", "property": "point defect", "of": {"defect": "Er on K's site", "site": ["K", "4c", 0.1273, 0.25, 0.0815]}, "method": {"name": "HSE06 supercell at one k-point, with the atoms held where r²SCAN left them after a search in PBEsol, and corrected for its size, with the 4f electrons of Er held in the core, as many as Er³⁺ has", "program": "VASP 6.6.1, with our DFT code for the band gap and the permittivities, and pydefect 0.10.1 for the correction", "known_error": "This sort of defect wasn't checked systematically, but donors' levels deeper than 0.1 eV were 0.3 eV from measured ones on average, and anion vacancies' 0.5 eV; any level at which the 4f shell of Er gains or loses an electron is missing, and so is any charge that needs one."}, "notes": ["Only the nearest neighbours are listed, so longer bonds may be left out.", "The remaining notes are on the crystal's structure and ground state.", "Er is calculated as trivalent, with its 4f electrons held in the core, so their moment and levels are left out. Its PAW file is pslibrary's, regenerated with an added f projector that was set by agreement with VASP.", "The gap in r²SCAN is usually too narrow, but the 4f levels that are left out, above all Pr's and Tb's, can really lie inside a wide gap, and make the real one narrower still."], "caution": "Some of these results are doubtful; see the notes after them.", "structure": {"cell": {"a": 13.141, "b": 13.466, "c": 5.846}, "sites": [["K", "4c", 0.1273, 0.25, 0.0815], ["K", "8d", 0.1379, 0.0151, 0.4135], ["Er", "4c", 0.4596, 0.25, 0.9135], ["H", "8d", 0.0713, 0.0619, 0.8859], ["Si", "4c", 0.2474, 0.25, 0.5853], ["Si", "8d", 0.0986, 0.6035, 0.9126], ["O", "4c", 0.1261, 0.25, 0.5756], ["O", "4c", 0.2962, 0.25, 0.8351], ["O", "8d", 0.0313, 0.6307, 0.1354], ["O", "8d", 0.0429, 0.6305, 0.6765], ["O", "8d", 0.1305, 0.0166, 0.9133], ["O", "8d", 0.2128, 0.6532, 0.9336]], "relaxed_in": "r²SCAN", "starting_structure": "a calculated one from the Materials Project"}, "values": {"host_band_gap_eV": 6.53, "stable_charges": [2, 1, 0], "further_charges_may_be_stable": true, "transition_levels": [{"charges": "+2/+1", "above_valence_band_eV": 5.35, "below_conduction_band_eV": 1.19}, {"charges": "+1/0", "above_valence_band_eV": 6.22, "below_conduction_band_eV": 0.31}]}, "ground_state": {"method": "r²SCAN", "program": "our DFT code", "energy_above_hull_meV_per_atom": 0, "magnetic_order_without_4f_moments": "none"}, "notes_on_the_results": {"notes": ["Charges from +2 to 0 were calculated, in a supercell of 152 atoms whose images lie 11.7 Å apart. There, at one mean-value k-point, away from Γ, VASP relaxed 14 defect structures with PBEsol, and then, with r²SCAN, the best at each charge that the defect held. A relaxation stops, often at its first step in the second functional, once it is predicted to gain under 4 meV more in the first or 8 meV in the second, and that gain is counted. One that runs out of steps may have up to 50 meV left. The size correction (after Kumagai and Oba) uses a static permittivity of 6.5 to 12.2 by axis. Of two sites it is on the one that is lowest at a charge of +2, by 0.17 eV in PBEsol. Its other charges were started only there, and on another site its levels may differ.", "VASP then ran HSE06 on three of the defect's structures and on the perfect cell, with the atoms held. Those are the states that were stable in r²SCAN or might become so, and the hybrid hasn't tested any other charge. The valence-band top is the perfect cell's highest level, moved by r²SCAN's step from its k-point to the true top, and the gap of 6.5 eV is HSE06's by our DFT code. The 4f electrons of Er are held in the core, so any band edge, level or trapping that they would bring is left out.", "As the Fermi level rises through the gap, the defect's charge goes from +2 to +1, then 0. (+2/+1) lies 5.35 eV above the valence-band top and 1.19 eV below the conduction-band bottom. (+1/0) lies 6.22 eV above the valence-band top and 0.31 eV below the conduction-band bottom. No negative state was found to be stable in the gap.", "Counting from the valence-band top, the study from r²SCAN's energies, in the same gap, has (+2/+1) at 5.25 eV; (+1/0) at 6.18 eV.", "At a charge of +2, it has 7 O at 2.23 to 3.37 Å and 1 H at 2.51 Å, where K had 9 O at 2.65 to 3.22 Å and 2 H at 2.87 Å (of which 1 H is now 3.09 Å away and 2 O are now 3.46 to 3.70 Å away), and lies 0.6 Å off the site, and 2 O atoms have moved 0.7 to 0.8 Å towards the defect's site. At a charge of +1, with one unpaired electron and 80% of the atoms' spin on one Er, it has 8 O at 2.39 to 3.32 Å and 2 H at 2.83 Å, where K had 9 O at 2.65 to 3.22 Å and 2 H at 2.87 Å (of which 1 O is now 3.42 Å away). At a charge of 0, it has 6 O at 2.31 to 3.25 Å and 1 H at 2.70 Å, where K had 9 O at 2.65 to 3.22 Å and 2 H at 2.87 Å (of which 1 H is now 3.12 Å away and 3 O are now 3.34 to 3.46 Å away), and lies 0.3 Å off the site.", "No run was made at a negative charge, since the search stops where PBEsol shows no level of the defect's own for more electrons, so such a state isn't ruled out.", "HSE06 often makes so wide a gap too narrow, by a few tenths of an eV or, in the widest, by over 2 eV, so levels may lie further from one edge or both than is given, and one just inside the true gap may be missed."]}, "run_times": {"this_property": ["Our DFT code, r²SCAN single point (76 atoms, 8 k-points): 34 s on 4 vCPUs (AMD EPYC).", "Our DFT code, HSE06 single point (76 atoms, 6 k-points): 3.7 min on 32 vCPUs (AMD EPYC).", "Our DFT code, r²SCAN single point with band energies (76 atoms, 45 k-points, bands at 4 k-points): 25 s on 16 vCPUs (AMD EPYC).", "Our DFT code, r²SCAN DFPT Γ-point phonons, permittivity and Born charges with their ground state (76 atoms, 8 k-points): 67 min on 16 vCPUs (AMD EPYC).", "pydefect, finite-size charge corrections, 12 runs: 2 to 4 s each on 4 vCPUs, summing to 32 s.", "Its runs, timed or not, include those on the perfect crystal, and the semilocal search for the defect's structures."]}}